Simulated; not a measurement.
{"step": "CH3C(CH)NC(CH3)N* → CH3C(CH)N* + CH3CN*", "face": "NiAl(110)", "about": "Part of a network of reactions for the thermal atomic layer deposition of NiAl on itself. The slab was cut from the crystal at rev-vdW-DF2's lattice (a = 2.881 Å), and is 6.2 Å thick, with its lowest 50% of atoms held and Al and Ni outermost. In rev-vdW-DF2 it had the lowest surface energy of 8 endings of 5 low-index faces that aren't polar, each in its smallest cell, at chemical potentials midway between those of the film's equilibria with its two neighbouring solids. In rev-vdW-DF2's tests of this slab with Cl, CO and an adatom, a finer k-mesh than the energies' moved an energy of adsorption by up to 0.02 eV (1.2%), a wider cell (where the site was the same) by 0.01 eV (1.1%), and more held layers by 0.04 eV (2.9%), where the percentages are of those energies' mean size.", "method": "Plane-wave PAW DFT in our DFT code. rev-vdW-DF2 made the structures and vibrations, from starts that learned potentials proposed, and r²SCAN+rVV10, optB88-vdW and RPBE are single points on those structures. optB88-vdW is close kin to rev-vdW-DF2, so their agreement shows little, and RPBE has no dispersion, so it binds large fragments too weakly. A star marks what is adsorbed. Each fragment is alone in its cell on a clean face, where a film that grows is crowded and rough. Energies are electronic, with no zero-point energy unless they say so. The slab is Al32Ni32, with its lowest 32 atoms held, in a cell of 0.94 nm² by 22.5 Å, with a dipole correction. Its k-mesh is 2×2 shifted for structures and 3×3 for energies, which are extrapolated from a Gaussian smearing of 0.2 eV. Each energy had a search for lower electronic states. rev-vdW-DF2's also tested for a magnet, and the other methods have spin only where it found one. Wavenumbers are with the slab held still, so by the reduced mass the stretch of a bond to one of its atoms is too low, by up to about half where that atom is much the lighter. Reactants and products are each at their lowest found, and apart, from runs that aren't among those timed here. Atoms count as bonded within 1.22 times the sum of their covalent radii plus 0.1 Å, and hollows of different stacking aren't told apart.", "search": "The learned potential PET-MAD began 18 scans and 40 guesses with the bonds half made, and refined the lowest, which it also tried at 24 other places. Another learned potential climbed from 32 copies of the lowest tops. DFT tried 4 of the lowest paths, and a lower one may exist. Moves between sites and conformers are taken to be faster than the step. One calculator jumped between all these structures, which is the likely cause of any warning on its trajectory's energy.", "known_errors": ["Against 15 barriers of small molecules on Ru, Rh, Ir and NiAl, derived from measurements (three are those of functionals that match molecular beams, one of them RPBE), the mean absolute error was 0.41 eV (46% of the mean size) in rev-vdW-DF2, 0.50 (55%) in r²SCAN+rVV10, 0.35 (39%) in optB88-vdW and 0.16 (18%) in RPBE. On average rev-vdW-DF2 put the 7 from the gas 0.56 eV (77%) too low, the 5 splittings on the surface 0.29 eV (31%) too low and the 3 recombinations 0.28 eV (22%) too high. In rev-vdW-DF2, 29 differences between them of over 0.2 eV (0.87 on average) were 58% off, and 86% had the right sign. So rev-vdW-DF2 missed our pass mark (0.2 eV and 25%, with differences under 50% off and 85% right in sign). RPBE met it. Trends between faces are barely tested. No measured case had a halogen, a precursor or a large ligand, or was on Mo or a silicide.", "A random 162 steps were searched again on PET-MAD alone, about three times as hard and from another seed. In rev-vdW-DF2 its top was over 0.1 eV lower (about 14% of a typical barrier) in 24, and that much higher in 11. Only 10 of the lower ones were converged saddles that lead to the products, and those were at most 0.5 eV lower.", "As a test of the program alone, VASP made r²SCAN+rVV10 single points on the same structures for 1099 steps of smaller fragments without spin. Its barriers differed from our DFT code's by a mean 0.004 eV (0.6% of their mean size), and by at most 0.03."], "outcome": "The top is a saddle that was converged on DFT's forces, with a negative curvature along its mode. DFT relaxations from its two sides gave the structures before and after it. Those could stop at 0.05 eV/Å, so either may be a shelf and no true minimum.", "top_above_the_reactants_eV": {"rev-vdW-DF2": 1.36, "r²SCAN+rVV10": 1.37, "optB88-vdW": 1.34, "RPBE": 1.5, "range": "0.16 eV, 11% of their mean size (0.03 eV without RPBE)"}, "reaction_energy_eV": {"rev-vdW-DF2": 0.34, "r²SCAN+rVV10": 0.19, "optB88-vdW": 0.35, "RPBE": 0.39, "range": "0.20 eV, 63% of their mean size (0.16 eV without RPBE)", "signs": "agree"}, "rates": {"about": "By transition-state theory, at kT/h over the highest in free energy of the top and the two sides, with no tunnelling, diffusion or count of equivalent paths. Where two fragments meet, a constant is per site, and is to be multiplied by both coverages. The adsorbate's atoms vibrate harmonically on a rigid slab, with imaginary modes and those under 50 cm⁻¹ raised to that, which understates the entropy of what is loosely bound.", "°C": [200, 300, 400], "forward": {"rev-vdW-DF2_zero_point_change_to_the_top_eV": -0.11, "rev-vdW-DF2_prefactor_over_the_top_at_300_°C_per_s": "1.1e+13", "log10_rate_constant_per_s": {"rev-vdW-DF2": [-0.4, 2.0, 3.7], "r²SCAN+rVV10": [-0.5, 2.0, 3.7], "optB88-vdW": [-0.1, 2.2, 3.9], "RPBE": [-1.8, 0.8, 2.7], "range": [1.7, 1.4, 1.2], "range_without_RPBE": [0.4, 0.2, 0.2]}}, "backward": {"rev-vdW-DF2_zero_point_change_to_the_top_eV": 0.0, "rev-vdW-DF2_prefactor_over_the_top_at_300_°C_per_s": "3.4e+12", "log10_rate_constant_per_s": {"rev-vdW-DF2": [1.6, 3.5, 4.9], "r²SCAN+rVV10": [-0.1, 2.1, 3.7], "optB88-vdW": [2.0, 3.9, 5.2], "RPBE": [0.7, 2.8, 4.3], "range": [2.1, 1.8, 1.5], "range_without_RPBE": [2.1, 1.8, 1.5]}}}, "in_rev-vdW-DF2": {"apart": {"CH3C(CH)NC(CH3)N*": "C to 1 Al and 1 Ni; N to 1 Al; C to 1 Ni; N to 1 Al and 2 Ni", "CH3CN*": "C to 1 Al and 2 Ni; N to 1 Al and 2 Ni", "CH3C(CH)N*": "C to 1 Al and 2 Ni; C to 1 Ni; N to 2 Al and 1 Ni"}, "along_the_path": {"before": {"eV_against_the_top_on_the_structures_mesh": -1.03, "parting_N8–C9_Å": 1.4, "bonded": "C to 1 Al and 1 Ni; C to 1 Ni (×2); N to 1 Al and 1 Ni; N to 1 Al and 2 Ni"}, "top": {"eV_against_the_top_on_the_structures_mesh": 0.0, "parting_N8–C9_Å": 2.05, "bonded": "C to 1 Al and 1 Ni; C to 1 Ni (×2); N to 1 Al and 1 Ni (×2)"}, "after": {"eV_against_the_top_on_the_structures_mesh": -0.76, "parting_N8–C9_Å": 3.22, "bonded": "C to 1 Al and 1 Ni; C to 1 Ni; N to 1 Al and 2 Ni (×2); C to 1 Al and 2 Ni"}}, "at_the_top": {"bonds_to_the_slab_Å": {"C1–Al(s)": [2.0], "C1–Ni(s)": [2.1], "C3–Ni(s)": [2.13], "N8–Al(s)": [1.88], "N8–Ni(s)": [1.99], "C9–Ni(s)": [1.97], "N14–Al(s)": [1.88], "N14–Ni(s)": [2.11]}, "own_bonds_Å": {"C1–C3": 1.41, "C3–C4": 1.51, "C3–N8": 1.39, "C9–C10": 1.49, "C9–N14": 1.28}, "bader_charge_e": -2.49, "bader_charges_e": {"C1": -0.81, "C3": 0.32, "C4": 0.02, "N8": -1.33, "C9": 0.59, "C10": 0.04, "N14": -1.48}, "work_function_eV": {"clean": 4.89, "with_it": 3.97}, "d_band_centre_of_the_bonded_atoms_when_clean_eV": -1.53, "largest_move_of_a_slab_atom_Å": 0.25, "wavenumbers_cm-1": "371i 104 136 147 165 178 193 206 248 282 298 321 376 421 518 531 559 639 842 890 918 951 980 1001 1031 1067 1254 1320 1334 1349 1406 1417 1421 1429 1516 2923 2929 2966 2984 2988 3027 3045", "structure_Å": "C1 0.00 0.00 1.58; H2 -0.81 -0.29 2.26; C3 1.27 -0.54 1.88; C4 1.51 -1.47 3.05; H5 2.36 -2.14 2.86; H6 1.76 -0.87 3.94; H7 0.61 -2.07 3.27; N8 2.40 -0.05 1.24; C9 2.98 1.86 1.73; C10 2.30 2.20 3.01; H11 2.90 1.82 3.85; H12 2.24 3.29 3.10; H13 1.29 1.79 3.06; N14 4.18 2.07 1.35; Al(s) -0.17 1.37 0.13; Ni(s) 0.62 -1.21 -0.03; Al(s) 3.40 -1.13 0.07; Ni(s) 2.31 1.44 -0.07; Al(s) 5.11 1.17 0.00; Ni(s) 4.02 3.60 -0.09"}}, "run_times": ["a search for a fragment's poses with the learned potential PET-MAD (78 atoms): 453 s on 16 vCPUs (AMD EPYC).", "a search for a step's saddles with the learned potential PET-MAD (78 atoms): 594 s on 16 vCPUs (Intel Xeon).", "rev-vdW-DF2 search for a saddle and its ends in our DFT code, with the learned potential PET-MAD choosing the steps, 2 runs (78 atoms): 296 to 507 s each on 16 vCPUs (AMD EPYC, Intel Xeon).", "rev-vdW-DF2 relaxation of a slab in our DFT code (64 atoms): 23 s on 16 vCPUs (AMD EPYC).", "rev-vdW-DF2 single point on a slab in our DFT code, with a search for lower electronic states, 3 runs (64 to 78 atoms): 11 to 320 s each on 16 vCPUs (AMD EPYC, Intel Xeon).", "r²SCAN+rVV10 single point on a slab in our DFT code, with a search for lower electronic states, 2 runs (64 to 78 atoms): 71 to 97 s each on 16 vCPUs (AMD EPYC).", "optB88-vdW single point on a slab in our DFT code, with a search for lower electronic states, 2 runs (64 to 78 atoms): 18 to 32 s each on 16 vCPUs (AMD EPYC).", "RPBE single point on a slab in our DFT code, with a search for lower electronic states, 2 runs (64 to 78 atoms): 17 to 19 s each on 16 vCPUs (AMD EPYC).", "searches for saddles and their ends with a learned potential, and not DFT (78 atoms): 6 s on one shared H100.", "rev-vdW-DF2 force constants of an adsorbate by finite differences in our DFT code, 3 runs (78 atoms): 286 to 1,167 s each on 16 vCPUs (AMD EPYC, Intel Xeon)."]}